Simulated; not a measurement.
{"material": "ZnO with uncompensated vacancies on 6.25% of the O sites, stress-free", "series": ["ZnO with n uncompensated anion vacancies, in a cell of 48 formula units, stress-free: the number n changes"], "method": "Plane-wave PAW DFT in our DFT code, with static nuclei, in a neutral periodic cell of 48 formula units, Zn48O45. Structures were searched with the learned potential PET-MAD, which also proposed the steps, and relaxed on r²SCAN+rVV10's forces at the k-point (¼, ¼, ¼). Values in r²SCAN, PBEsol and LDA are each relaxed again in that functional, on its own lattice, and HSE06's are single points on the r²SCAN+rVV10 structures. Energies, gaps and charges are taken on four k-points that include Γ, after a search for lower electronic states, which also tries spin in the main method, and in the others if the gap is narrow. A gap is between the last filled and the first empty level there, a defect's included. The smooth cutoff is centred at 570 eV, or 510 eV in HSE06. The cell's size and c/a are free, and it keeps its hexagonal shape. Coordinations are Hoppe's effective ones, with their weighted bond lengths. The dopants' and vacancies' sites aren't searched again in the reversed state, so it can differ in energy. Uniform reversal is a climbing elastic band on which the columns of atoms along c are held in step. The atoms are otherwise free. A barrier is its top over the starting state. That top wasn't tested for a second unstable direction, so a lower way may lie beside it. The polarisation is half the charge that a reversal moves along c, by Berry phases. Those phases, and the images' and the reversed state's energies, are at (¼, ¼, ¼). The steepest slope is the field along c at which the band's own path would run downhill throughout. Nothing is relaxed in a field, so it only estimates the intrinsic coercive field. Real films switch by nuclei and moving walls, at lower fields. The free path holds no atoms, and its barrier depends on the cell's size. It was searched with PET-MAD, on which its way between the saddles rests. The other methods have only the saddle that is highest in the main one.", "known_errors": ["The checks against measurements give mean differences, for r²SCAN+rVV10 unless another method is named. Our marks were set beforehand. A value's is in brackets, and changes between compositions or stresses have to be within 50% of their size, with 80% going the right way.", "The polarisation, against the remanent one of AlScN, AlBN, AlYN, AlGdN, GaScN and ZnMgO films: 7% off on 15 values (mark 10%); the changes are 37% off; 6 of 6 go the right way. This met our marks.", "The steepest slope of a uniform reversal's energy against its polarisation, in stress-free cells, against alloy films' coercive fields: 4.0 times as large on 9 values (mark 50%). This missed our marks. In clamped AlScN it's 6 times. Films switch by nuclei and moving walls.", "That slope's relative changes, against those of coercive fields: the changes are 39% off; 12 of 14 go the right way. This met our marks.", "Barriers have no measured values. Other dopants weren't checked, nor the effects of vacancies.", "VASP's r²SCAN+rVV10 differs by 1% on 6 barriers (of 228 meV per formula unit on average).", "In undoped crystals, on 24 barriers (of 409 meV per formula unit on average), the differences from the RPA are 3% for r²SCAN+rVV10, 4% for r²SCAN, 8% for PBEsol, 4% for LDA and 2% for HSE06.", "The free path is searched twice, the second time harder, and the lower sound one is kept. ", "Our DFT code warns that the Berry phases' mesh is coarse, but 2×2×4 k-points changed 7 polarisations by 0.2% at most.", "Another quasi-random arrangement of the dopants changed 12 uniform barriers by 4% on average, and 19 meV per formula unit at most."], "starting_state": {"r²SCAN+rVV10": {"a_A": 3.194, "c_A": 5.135, "c_over_a": 1.608, "mean_u": 0.3828, "least_and_most_buckling_of_a_column_A": [0.59, 0.76], "volume_per_cation_site_A3": 22.68, "by_element": {"Zn": {"coordination": 3.7, "bond_A": 1.968, "bader_charge_e": 1.21}, "O": {"coordination": 4.0, "bond_A": 1.967, "bader_charge_e": -1.29}}}, "gap_eV": {"r²SCAN+rVV10": 2.19, "HSE06": 3.08}}, "uniform_reversal": {"by the layered hexagonal structure": {"motion": "Each buckled layer flattens, and buckles the other way.", "barrier_meV_per_formula_unit": {"r²SCAN+rVV10": 124.5, "r²SCAN": 132.9, "PBEsol": 133.1, "LDA": 139.2, "HSE06": 138.9}, "polarisation_uC_per_cm2": {"r²SCAN+rVV10": 86.9, "r²SCAN": 86.3, "PBEsol": 87.1, "LDA": 89.8}, "steepest_slope_as_a_field_there_and_back_MV_per_cm": {"r²SCAN+rVV10": [18.9, 18.9], "r²SCAN": [19.9, 20.2], "PBEsol": [20.3, 20.3], "LDA": [20.9, 20.9]}, "reversed_state's_energy_meV_per_formula_unit": {"r²SCAN+rVV10": 0.0, "r²SCAN": 0.0, "PBEsol": 0.0, "LDA": 0.0}, "r²SCAN+rVV10": {"anions'_mean_travel_against_the_cations_A": 1.231, "effective_charge_of_an_anion_over_that_travel_e": -2.13, "images": {"charge_switched_uC_per_cm2": [0.0, 6.2, 13.9, 24.4, 39.0, 60.1, 86.3, 112.9, 134.3, 149.3, 159.8, 167.6, 173.7], "energy_meV_per_formula_unit": [0.0, 7.3, 26.7, 54.1, 85.1, 112.6, 124.6, 113.0, 85.6, 54.3, 26.6, 7.3, 0.0], "largest_force_left_eV_per_A": 0.06}}, "top": {"r²SCAN+rVV10": {"a_A": 3.366, "c_A": 4.48, "c_over_a": 1.331, "mean_u": 0.4993, "least_and_most_buckling_of_a_column_A": [0.0, 0.0], "volume_per_cation_site_A3": 21.98, "by_element": {"Zn": {"coordination": 4.1, "bond_A": 2.02, "bader_charge_e": 1.23}, "O": {"coordination": 4.3, "bond_A": 2.016, "bader_charge_e": -1.31}}}, "gap_eV": {"r²SCAN+rVV10": 1.91, "HSE06": 2.68}}}}, "lowest_free_path_found": {"search": "PET-MAD relaxed 10 paths, towards 1 reversed state. The one that was kept, by its r²SCAN+rVV10 top, began as the route by the layered hexagonal structure, taken by single columns. It has 17 high summits in PET-MAD, of which r²SCAN+rVV10 refined 2.", "barrier_meV_per_formula_unit": {"r²SCAN+rVV10": 62.1, "r²SCAN": 57.4, "PBEsol": 55.9, "LDA": 62.6, "HSE06": 51.6}, "r²SCAN+rVV10": {"barrier_eV_per_cell": 2.98, "barrier_over_the_lowest_uniform_one": 0.5, "columns_at_the_top": {"under a fifth of the way": 7, "on their way": 1, "over four fifths of the way": 15}}, "top": {"r²SCAN+rVV10": {"a_A": 3.22, "c_A": 5.151, "c_over_a": 1.6, "mean_u": 0.537, "least_and_most_buckling_of_a_column_A": [-0.61, 0.68], "volume_per_cation_site_A3": 23.13, "by_element": {"Zn": {"coordination": 3.7, "bond_A": 1.966, "bader_charge_e": 1.21}, "O": {"coordination": 3.9, "bond_A": 1.964, "bader_charge_e": -1.29}}}, "gap_eV": {"r²SCAN+rVV10": 2.12, "HSE06": 3.0}}}, "changes": {"from": "ZnO, stress-free", "the barrier to uniform reversal by the layered hexagonal structure, in meV per formula unit": {"r²SCAN+rVV10": 16.9, "r²SCAN": 14.1, "PBEsol": 11.4, "LDA": 14.8, "HSE06": 7.7, "methods_agree_on_the_sign": "yes"}, "the barrier on the lowest free path found, in meV per formula unit": {"r²SCAN+rVV10": -4.8, "r²SCAN": -4.5, "PBEsol": -3.9, "LDA": -4.6, "HSE06": -4.1, "methods_agree_on_the_sign": "yes"}, "the polarisation that reverses by the layered hexagonal structure, in μC/cm²": {"r²SCAN+rVV10": 1.5, "r²SCAN": 1.4, "PBEsol": 1.5, "LDA": 1.5, "methods_agree_on_the_sign": "yes"}}, "r²SCAN+rVV10_structure_at_the_top_by_the_layered_hexagonal_structure": {"cell_A": [[10.098, 0.0, 0.0], [0.0, 11.66, 0.0], [0.0, 0.0, 8.96]], "fractional_positions": {"Zn": "0.9998 0.9994 0.9698; 0.1654 0.2455 0.9712; 0.0007 0.1428 0.2234; 0.1645 0.4112 0.2115; 0.0026 0.0058 0.4704; 0.1654 0.2754 0.4712; 0.0008 0.1429 0.7188; 0.1645 0.4113 0.7316; 0.9977 0.5005 0.9712; 0.1656 0.7525 0.9712; 0.0006 0.6668 0.2240; 0.1453 0.9293 0.2224; 0.0233 0.4870 0.4711; 0.1655 0.7511 0.4712; 0.0006 0.6667 0.7184; 0.1453 0.9292 0.7199; 0.3333 0.0000 0.9712; 0.5003 0.2518 0.9712; 0.3318 0.1671 0.2240; 0.4995 0.4197 0.2249; 0.3309 0.0041 0.4712; 0.4990 0.2522 0.4712; 0.3319 0.1671 0.7185; 0.4994 0.4198 0.7174; 0.3333 0.5011 0.9712; 0.4996 0.7488 0.9712; 0.3285 0.6683 0.2239; 0.4991 0.9170 0.2230; 0.3085 0.4875 0.4712; 0.4964 0.7465 0.4712; 0.3285 0.6684 0.7185; 0.4991 0.9170 0.7195; 0.6670 0.9987 0.9713; 0.8342 0.2477 0.9712; 0.6672 0.1651 0.2218; 0.8357 0.4118 0.2246; 0.6674 0.9977 0.4712; 0.8359 0.2482 0.4711; 0.6672 0.1651 0.7205; 0.8356 0.4119 0.7177; 0.6684 0.5004 0.9712; 0.8347 0.7520 0.9712; 0.6707 0.6701 0.2233; 0.8556 0.9289 0.2232; 0.6688 0.5000 0.4712; 0.8383 0.7501 0.4712; 0.6708 0.6701 0.7191; 0.8557 0.9290 0.7192", "O": "0.1595 0.2446 0.2182; 0.0082 0.1712 0.4709; 0.1599 0.2448 0.7236; 0.9992 0.1628 0.9706; 0.1659 0.4145 0.9710; 0.0015 0.4992 0.2202; 0.1636 0.7589 0.2214; 0.0031 0.6580 0.4710; 0.1640 0.9183 0.4709; 0.0016 0.4991 0.7214; 0.1635 0.7588 0.7203; 0.0001 0.6666 0.9708; 0.1648 0.9192 0.9708; 0.3269 0.9988 0.2227; 0.5002 0.2510 0.2218; 0.3263 0.1739 0.4709; 0.4931 0.4211 0.4708; 0.3268 0.9988 0.7190; 0.5002 0.2510 0.7199; 0.3346 0.1667 0.9709; 0.5004 0.4188 0.9709; 0.3282 0.4993 0.2208; 0.4989 0.7486 0.2223; 0.3282 0.6591 0.4708; 0.4975 0.9166 0.4709; 0.3281 0.4994 0.7210; 0.4989 0.7486 0.7194; 0.3312 0.6675 0.9709; 0.4996 0.9163 0.9708; 0.6729 0.9966 0.2222; 0.8399 0.2428 0.2216; 0.6662 0.1666 0.4708; 0.8411 0.4167 0.4710; 0.6730 0.9966 0.7196; 0.8398 0.2429 0.7200; 0.6659 0.1659 0.9709; 0.8332 0.4143 0.9707; 0.6699 0.5005 0.2237; 0.8375 0.7582 0.2229; 0.6688 0.6686 0.4709; 0.8394 0.9192 0.4707; 0.6698 0.5005 0.7179; 0.8375 0.7583 0.7189; 0.6686 0.6676 0.9708; 0.8356 0.9183 0.9710"}}, "run_times": ["one route's r²SCAN+rVV10 relaxations and elastic bands in our DFT code, with starts and steps from PET-MAD (93 atoms): 1,610 s on 8 vCPUs (Intel Xeon).", "a search for paths with PET-MAD, and its r²SCAN+rVV10 saddles in our DFT code, 2 runs (93 atoms): 1,481 to 2,744 s each on 16 vCPUs (AMD EPYC, Intel Xeon).", "r²SCAN+rVV10 single points in our DFT code, with a search for lower electronic states and Bader charges (93 atoms): 549 s on 8 vCPUs (Intel Xeon).", "the phases, bands and saddle relaxed again in r²SCAN, in our DFT code, with steps from PET-MAD (93 atoms): 1,000 s on 8 vCPUs (Intel Xeon).", "r²SCAN single points in our DFT code, with a search for lower electronic states (93 atoms): 576 s on 8 vCPUs (Intel Xeon).", "the phases, bands and saddle relaxed again in PBEsol, in our DFT code, with steps from PET-MAD (93 atoms): 421 s on 8 vCPUs (Intel Xeon).", "PBEsol single points in our DFT code, with a search for lower electronic states (93 atoms): 362 s on 8 vCPUs (Intel Xeon).", "the phases, bands and saddle relaxed again in LDA, in our DFT code, with steps from PET-MAD (93 atoms): 487 s on 8 vCPUs (Intel Xeon).", "LDA single points in our DFT code, with a search for lower electronic states (93 atoms): 152 s on 8 vCPUs (Intel Xeon).", "HSE06 single points in our DFT code, with a search for lower electronic states (93 atoms): 2,141 s on 16 vCPUs (AMD EPYC).", "r²SCAN+rVV10 single points in our DFT code, with a search for lower electronic states and Berry phases (93 atoms): 720 s on 8 vCPUs (Intel Xeon).", "r²SCAN single points in our DFT code, with a search for lower electronic states and Berry phases (93 atoms): 485 s on 8 vCPUs (Intel Xeon).", "PBEsol single points in our DFT code, with a search for lower electronic states and Berry phases (93 atoms): 244 s on 8 vCPUs (AMD EPYC).", "LDA single points in our DFT code, with a search for lower electronic states and Berry phases (93 atoms): 217 s on 8 vCPUs (Intel Xeon)."]}